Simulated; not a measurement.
{"formula": "SnTa2O6", "space_group": "C2/c", "property": "Bader charges", "method": {"name": "r²SCAN, with Bader's analysis of the density", "program": "our DFT code", "known_error": "In our tests on over 100 crystals, our DFT code's and VASP's mean charges of an element differed by 0.01 e in the median, and by about 0.3 e at most, in perchlorates, where our DFT code's match a calculation with all the electrons."}, "notes": ["Sites are numbered by element in the order of the structure's list, and are given only where an element's atoms differ by 0.05 e or more.", "A Bader charge is not an oxidation state: in a salt it's usually smaller, and in an alloy it also counts how the atoms share the space.", "Our own script averages the atoms' charges, and gives any maximum of the density on a bond between two like atoms of a non-metal or metalloid to those atoms.", "The values leave out spin–orbit coupling.", "The remaining notes are on the crystal's structure and ground state.", "The gap in r²SCAN is typically 20 to 30% too narrow, by our tests."], "structure": {"cell": {"a": 17.264, "b": 4.87, "c": 5.556, "beta": 91.38}, "sites": [["Sn", "4e", 0, 0.2289, 0.25], ["Ta", "8f", 0.1699, 0.2434, 0.6635], ["O", "8f", 0.073, 0.08, 0.5945], ["O", "8f", 0.1442, 0.4594, 0.9279], ["O", "8f", 0.2188, 0.062, 0.3515]], "relaxed_in": "r²SCAN", "starting_structure": "a calculated one from the Materials Project"}, "values": {"mean_charges_e": {"Sn": 1.51, "Ta": 3.03, "O": -1.26}, "charges_of_unlike_sites_e": {"O1": -1.26, "O2": -1.21, "O3": -1.31}, "mean_basin_volumes_Å3": {"Sn": 20.4, "Ta": 9.2, "O": 13.0}}, "ground_state": {"method": "r²SCAN", "program": "our DFT code", "energy_above_hull_meV_per_atom": 0, "magnetic_order": "none"}, "notes_on_the_results": {"notes": ["The remaining notes are on the crystal's structure and ground state.", "The crystal's relaxation began in space group Cc with 18 atoms in the primitive cell, and ended within 0.03 Å of the higher symmetry of space group C2/c."]}, "run_times": {"this_property": ["Our DFT code, r²SCAN single point with Bader charges (18 atoms, 196 k-points): 13 s on 16 vCPUs (Intel Xeon)."]}}